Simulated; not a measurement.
{"formula": "RbPaO3", "space_group": "Pm-3m", "property": "orbital make-up of the electronic states", "method": {"name": "r²SCAN, with Löwdin's projections of the states", "program": "our DFT code", "known_error": "In our tests on 61 crystals, our DFT code and VASP agreed within 0.05 eV on a centre and 1 point on a share nine times in ten, but another choice of orbitals often changes a share by 10 to 60% of itself, and typically moves a centre by 0.1 eV, or by 0.3 for an early metal's d and 0.7 for a metal's p."}, "notes": ["Our DFT code projects the states on free atoms' orbitals, made orthogonal by Löwdin's method, and our own script averages over energy, so counts and shares are approximate.", "A shell's centre is the mean energy of the middle 80% of its filled states, over all its element's atoms, and its marks are the means around their 10% and 90% points. Its count includes its share of the bonds, so a formally empty shell has one too.", "What a shell has below the lowest energy that is counted, as in the 2s bands of N, O and F, is left out, so its count can be short.", "Energies are from the valence-band top, and states are counted down to −12 eV, or −17 for Rb 4p. A shell may have gaps between its marks, so its centre is a mean and needn't be a level. Weight in a distant band can pull a mark far out, and the centre too.", "In reality the 5f states of Pa are much changed by spin–orbit coupling and by correlation, which are left out, so their figures are only a rough guide.", "The shares of the highest filled and the lowest empty state are means over any states that are degenerate with them. Those within 0.3 eV can differ, since a flatter band nearby can outweigh that state.", "The rest of the states lies in shells that aren't named, such as most elements' outer s, or in no orbital, as between the atoms. Most metals' empty p shells aren't projected on, so their neighbours' counts and shares take in part of that weight.", "The d shell of Pa is wide enough to take in part of the neighbours' states, so its weight in the filled states can be too high.", "These states are calculated without spin–orbit coupling, which would split Rb 4p.", "The remaining notes are on the crystal's structure and ground state.", "Few compounds of Pa have been made, so a missing competing phase is likelier than usual.", "Where empty 5f levels set the gap, that in r²SCAN can be far narrower than a hybrid functional's, and we haven't tested it against measurement.", "With spin–orbit coupling a gap in r²SCAN is usually too narrow, so it needn't be nearer the real one than the gap without."], "structure": {"cell": {"a": 4.382}, "sites": [["Rb", "1a", 0, 0, 0], ["Pa", "1b", 0.5, 0.5, 0.5], ["O", "3c", 0, 0.5, 0.5]], "relaxed_in": "r²SCAN", "starting_structure": "a calculated one from the Materials Project"}, "values": {"filled_shells": {"Rb 4p": {"electrons_per_atom": 5.9, "centre_eV": -9.12, "lower_mark_eV": -9.2, "upper_mark_eV": -8.9}, "Pa 6d": {"electrons_per_atom": 1.7, "centre_eV": -2.78, "lower_mark_eV": -5.1, "upper_mark_eV": -1.8}, "Pa 5f": {"electrons_per_atom": 1.5, "centre_eV": -1.66, "lower_mark_eV": -2.7, "upper_mark_eV": -0.6}, "O 2p": {"electrons_per_atom": 4.7, "centre_eV": -1.8, "lower_mark_eV": -3.2, "upper_mark_eV": -0.6}}, "shares_within_0.3_eV_of_the_valence_band_top_percent": {"O 2p": 78, "Pa 5f": 9, "Pa 6d": 2, "the rest": 11}, "shares_within_0.3_eV_of_the_conduction_band_bottom_percent": {"Pa 5f": 99, "the rest": 1}, "shares_of_the_highest_filled_state_percent": {"O 2p": 81, "Pa 5f": 7, "the rest": 12}, "shares_of_the_lowest_empty_state_percent": {"Pa 5f": 99, "the rest": 1}}, "ground_state": {"method": "r²SCAN", "program": "our DFT code", "energy_above_hull_meV_per_atom": 0, "magnetic_order": "none"}, "notes_on_the_results": {"notes": ["The highest energy at which Rb 4p holds most of the states is −8.98 eV, and the next band begins 4.85 eV above that."]}, "run_times": {"this_property": ["Our DFT code, r²SCAN single point with density of states (5 atoms, 6×6×6 k-mesh, 13×13×13 k-mesh for the density of states): 8 s on 4 vCPUs (AMD EPYC)."]}}